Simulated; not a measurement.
{"formula": "CaZn2", "space_group": "P6_3/mmc", "property": "dilute substitutional solute", "of": {"solute": "Pd"}, "method": {"name": "r²SCAN supercell, relaxed in a fixed cell and corrected for its strain", "program": "dft", "known_error": "In pure non-magnetic metals, plain r²SCAN missed 22 measured heats of solution by 0.13 eV on average and up to 0.5, 32 changes of volume by 0.6 Å³ and up to 3.8, with transition metals' the worst, and 18 bindings with a vacancy by 0.07 eV and up to 0.2, and all three heats at saturation were 0.3 to 0.7 eV too high; no compound was checked."}, "notes": ["One atom of Pd took the place of one of Zn or Ca in a supercell of 48 atoms that repeats every 10.4 Å, and the atoms were relaxed in the fixed cell. Each of three unlike sites was calculated.", "An element's sites are numbered in the order in which the structure lists them.", "The remaining notes are on the crystal's structure and ground state.", "A real form can lie above another if it is made at high pressure or temperature. DFT can also misrank two forms, as r²SCAN puts rutile above anatase, and hcp Co above bcc."], "caution": "The crystal's structure or ground state is in some doubt; see the notes after the results.", "structure": {"cell": {"a": 5.534, "c": 8.808}, "sites": [["Ca", "4f", "1/3", "2/3", 0.0577], ["Zn", "2a", 0, 0, 0], ["Zn", "6h", 0.8351, 0.6702, 0.25]], "relaxed_in": "r²SCAN", "starting_structure": "a calculated one from the Materials Project"}, "values": {"replaces": "Zn", "site": ["Zn", "2a", 0, 0, 0], "heat_of_solution_from_its_element_eV": -1.41, "chemical_potential_of_the_replaced_atom_for_that_heat_from_its_element_eV": -0.34, "heat_of_solution_at_saturation_eV": -0.03, "change_of_volume_Å3_per_solute_atom": -1.9}, "ground_state": {"method": "r²SCAN", "program": "dft", "energy_above_hull_meV_per_atom": 21, "magnetic_order": "none"}, "notes_on_the_results": {"notes": ["Its heat of solution on Zn1 is −1.41 eV, counted from fcc Pd (space group Fm-3m, ferromagnetic in r²SCAN, unlike the real metal; the moments lower that metal by about 10 meV per Pd atom), so dissolving it gives off heat. That is for the growth of the host that favours the solute most, with a chemical potential, counted from the element at 0 K, of −0.34 eV for Zn, in equilibrium with solid Ca₂Zn₃ from Alexandria. The heat would be −1.29 eV on Zn2 and −0.30 eV on Ca, in the growth that favours each. So those differences needn't be site preferences. The Pd prefers the site of Zn1 to that of Ca by 1.34 eV where the host is grown poorest in Zn, and the site of Zn1 to that of Ca by 1.00 eV where it is poorest in Ca. At saturation the heat on Zn1 is −0.03 eV, with chemical potentials, counted from the elements at 0 K, of −1.28 eV for Pd and −0.25 eV for Zn, in equilibrium with solid CaPdZn from the Materials Project. With little or no cost even then, it may dissolve far beyond the dilute limit, or form a compound that isn't listed.", "With the Pd on Zn1, relaxing moves the nearest atoms: 6 Zn by 0.01 Å inwards; 6 Ca by 0.03 Å inwards. The Pd stays on the site, and as nearest neighbours has 6 Zn at 2.70 Å and 6 Ca at 3.21 Å. By the cell's stress and the host's bulk modulus, each atom of Pd would shrink the crystal by 1.9 Å³, or 10% of a mean atom's volume. The Pd has next to no moment.", "On Zn2 the Pd would change the volume by −2.3 Å³, and has 6 Zn at 2.74 to 2.77 Å and 6 Ca at 3.12 to 3.20 Å. On Ca it would change the volume by −16.3 Å³, ends 0.52 Å off the site, and has 4 Ca at 2.80 to 3.33 Å and 7 Zn at 2.91 to 3.32 Å.", "No site between the atoms was calculated. Each cell was relaxed again after the Pd had been pushed 0.3 Å off its place, so that no symmetry could hold it. That gained no more than 0.02 eV. A lower form may still have been missed. Zero-point motion and the entropy of vibrations are left out.", "The remaining notes are on the crystal's structure and ground state.", "The crystal lies 21 meV per atom above another structure of this formula, one from the Materials Project in space group Imma."]}, "run_times": {"this_property": ["Choice of a supercell: 3 s on 16 vCPUs (AMD EPYC).", "r²SCAN single point, 3 runs (12 atoms, 756 k-points): 38 to 68 s each on 4 vCPUs, summing to 2.9 min.", "r²SCAN single point, 6 runs (48 atoms): from 46 s (16 k-points, spin-polarised) to 1.8 min (189 k-points) on 16 vCPUs, summing to 7.2 min.", "r²SCAN relaxation in a fixed cell, 9 runs (48 atoms, 16 k-points): from 13 s (4 steps) to 85 s (5 steps) on 16 vCPUs, summing to 7.0 min.", "Together these used 4.0 vCPU-hours.", "Its runs, timed or not, include those on the perfect crystal, but not any shared ones behind its elements' energies and its competing phases."]}}